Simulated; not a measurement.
{"formula": "MgRuGe4", "space_group": "I4/mcm", "property": "orbital make-up of the electronic states", "method": {"name": "r²SCAN, with Löwdin's projections of the states", "program": "our DFT code", "known_error": "In our tests on 61 crystals, our DFT code and VASP agreed within 0.05 eV on a centre and 1 point on a share nine times in ten, but another choice of orbitals often changes a share by 10 to 60% of itself, and typically moves a centre by 0.1 eV, or by 0.3 for an early metal's d and 0.7 for a metal's p."}, "notes": ["Our DFT code projects the states on free atoms' orbitals, made orthogonal by Löwdin's method, and our own script averages over energy, so counts and shares are approximate.", "A shell's centre is the mean energy of the middle 80% of its filled states, over all its element's atoms, and its marks are the means around their 10% and 90% points. Its count includes its share of the bonds, so a formally empty shell has one too.", "Energies are from the Fermi level, and states are counted down to −12 eV, or −17 for Ge 4s and Ge 4p. A shell may have gaps between its marks, so its centre is a mean and needn't be a level. Weight in a distant band can pull a mark far out, and the centre too.", "Densities of states are of both spins, and are converged to about 5%, except beside narrow peaks and in dips. Those at the Fermi level are averaged over about 0.1 eV, so beside a steep edge they take in its tail.", "The rest of the states lies in shells that aren't named, such as most elements' outer s, or in no orbital, as between the atoms. Most metals' empty p shells aren't projected on, so their neighbours' counts and shares take in part of that weight."], "values": {"filled_shells": {"Ru 4d": {"electrons_per_atom": 7.5, "centre_eV": -3.24, "lower_mark_eV": -6.0, "upper_mark_eV": -1.6}, "Ge 4s": {"electrons_per_atom": 1.5, "centre_eV": -8.7, "lower_mark_eV": -12.2, "upper_mark_eV": -3.4}, "Ge 4p": {"electrons_per_atom": 2.7, "centre_eV": -3.98, "lower_mark_eV": -9.5, "upper_mark_eV": -1.3}}, "states_at_the_fermi_level_per_eV_per_atom": 0.13, "mean_states_per_eV_per_atom_in_ranges_from_the_fermi_level": {"−1.5 to 0 eV": 0.26, "−0.3 to 0 eV": 0.11, "0 to 0.3 eV": 0.26, "0 to 1.5 eV": 0.38}, "shares_at_the_fermi_level_percent": {"Ge 4p": 50, "Ru 4d": 25, "Ge 4s": 20, "the rest": 5}, "states_at_the_fermi_level_per_eV_per_atom_of_its_element": {"Ru 4d": 0.2, "Ge 4s": 0.039, "Ge 4p": 0.098}}, "structure": {"cell": {"a": 6.203, "c": 10.557}, "sites": [["Mg", "4c", 0, 0, 0], ["Ru", "4a", 0, 0, 0.25], ["Ge", "16l", 0.1461, 0.6461, 0.1432]], "relaxed_in": "r²SCAN", "starting_structure": "a calculated one, made by putting other elements into a structure from the Materials Project or the Crystallography Open Database and relaxing it with the learned potential PET-OMat"}, "ground_state": {"method": "r²SCAN", "program": "our DFT code", "energy_above_hull_meV_per_atom": 72, "magnetic_order": "none"}, "notes_on_the_results": {"notes": ["Within 1.5 eV of the Fermi level the density of states, per eV and atom and averaged over about 0.1 eV, is highest (0.53) at the lower end of that range. Within 1.5 eV of the Fermi level it is lowest (0.11) at −0.15 eV."]}, "run_times": {"this_property": ["Our DFT code, r²SCAN single point with density of states (12 atoms, 7×7×7 k-mesh, 13×13×13 k-mesh for the density of states): 19 s on 16 vCPUs (AMD EPYC)."]}}